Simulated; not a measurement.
{"formula": "MnGe(BO3)2", "space_group": "R-3", "property": "surface energy and band edges", "of": {"face": "(0 1 -1 2)", "termination": "B, with O at 0.09 Å beneath it as cut"}, "method": {"name": "r²SCAN+U (U = 1.7 eV on Mn) on a slab, with HSE06 for the band edges that are marked so", "program": "dft", "known_error": "Magnets with a gap are untested, and on ten faces of other crystals ionisation energies were on average 0.8 eV too low in r²SCAN and 0.4 eV off in HSE06, and up to 1.7 and 1.1 too low. No slab in those tests had a U."}, "notes": ["The slab was started in the crystal's magnetic order, and no other was tried at the face.", "The band edges are the crystal's own, and leave out the face's states in the gap.", "The moments are sizes, for each element's outermost atoms, however deep those lie. Each is within a sphere whose radius is about 0.4 of its atom's shortest bond, so a change in that bond at the face changes the value by that alone.", "The cut parts a slightly buckled plane of atoms, and a face that ends in the whole plane can have very different values.", "The cut breaks 7.7 B–O (1.38 Å) and 7.7 Mn–O (2.22 Å) bonds per nm², for the two new faces together.", "With a U, the d or f electrons at a face may have several states, and no other was sought.", "The slab is bare and stoichiometric. A learned potential (PET-OMat) chose its cut and starting positions, from which r²SCAN+U relaxed it, with its middle held. A reconstruction may have been missed.", "The remaining notes are on the crystal's structure and ground state.", "In our tests on oxides of divalent Mn or Ni, the gap in r²SCAN with a U was mostly too narrow, by up to 1.8 eV.", "r²SCAN+U can choose the wrong magnetic order, or give one to a crystal that really has none."], "structure": {"cell": {"a": 4.635, "c": 14.838}, "sites": [["Mn", "3a", 0, 0, 0], ["Ge", "3b", 0, 0, 0.5], ["B", "6c", 0, 0, 0.2387], ["O", "18f", 0.0218, 0.3873, 0.9081]], "relaxed_in": "r²SCAN+U (U = 1.7 eV on Mn)", "starting_structure": "a calculated one from the Open Quantum Materials Database", "slab": {"atoms": 60, "thickness_A": 21.2, "surface_cell": {"a": 4.63, "b": 5.62, "gamma": 90.0}}}, "values": {"surface_energy_J_per_m2": 1.02, "ionisation_energy_eV": 7.13, "electron_affinity_eV": 3.13, "ionisation_energy_hse06_eV": 7.84, "electron_affinity_hse06_eV": 2.75, "gap_at_face_eV": 3.25, "filled_surface_states_above_valence_top_eV": 0.37, "empty_surface_states_below_conduction_bottom_eV": 0.38, "tensile_surface_stress_averaged_over_directions_N_per_m": 1.7, "outer_atoms_move_out_from_slab_middle_A": {"B": -0.53}, "moment_within_spheres_of_topmost_atoms_μB": {"Mn": 4.21}, "their_moment_within_spheres_in_the_crystal_μB": {"Mn": 4.33}}, "ground_state": {"method": "r²SCAN+U", "program": "dft", "energy_above_hull_meV_per_atom": 0, "magnetic_order": "antiferromagnetic"}, "notes_on_the_results": {"notes": ["Relaxing forms new B–O bonds of 1.40 Å in place of severed ones."]}, "run_times": {"this_property": ["The learned potential PET-OMat, first guess at the structure, which DFT may not use (20 atoms): 12 s on 4 vCPUs (AMD EPYC).", "The learned potential PET-OMat, screening and relaxations of candidate slabs, 4 runs: from 81 s (at most 96 atoms, 1 face) to 13 min (at most 200 atoms, 5 faces) on 16 vCPUs (AMD EPYC), summing to 22 min.", "r²SCAN+U relaxation in a fixed cell, 6 runs (spin-polarised, cell with vacuum): from 33 s (60 atoms, 12 k-points, 5 steps) to 70 s (100 atoms, 8 k-points, 4 steps) on 16 vCPUs (AMD EPYC), summing to 4.8 min.", "r²SCAN+U single point, 12 runs (spin-polarised): from 8 s (20 atoms, 75 k-points) to 92 s (100 atoms, 15 k-points, cell with vacuum) on 16 vCPUs (AMD EPYC), summing to 6.7 min.", "r²SCAN+U single point with band energies, 4 runs (spin-polarised): from 6 s (20 atoms, 48 k-points, bands at 1 k-point) to 4.1 min (100 atoms, 15 k-points, bands at 29 k-points, cell with vacuum) on 16 vCPUs (AMD EPYC), summing to 7.5 min.", "r²SCAN+U single point with band energies (20 atoms, 36 k-points, bands at 1 k-point, spin-polarised): 11 s on 4 vCPUs (AMD EPYC).", "HSE06 single point with band energies (20 atoms, 36 k-points, bands at 2 k-points, spin-polarised): 28 s on 16 vCPUs (AMD EPYC).", "HSE06 single point, 3 runs (spin-polarised, cell with vacuum): from 77 s (40 atoms, 9 k-points) to 2.3 min (60 atoms, 6 k-points) on 16 vCPUs (AMD EPYC), summing to 5.0 min.", "Together these used 13 vCPU-hours.", "These runs were for 3 cuts of its faces together."]}}